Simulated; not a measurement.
{"formula": "Hf2ZrS6", "space_group": "C2/m", "property": "one free layer's structure and bands, and the energy to peel it off the crystal", "method": {"name": "r²SCAN+rVV10, with HSE06 for the gap that is marked so", "program": "dft", "known_error": "In our tests its exfoliation energies lay within the wide scatter of measurements for three crystals and 35% under the one measurement for a fourth, the gaps of 11 monolayers were on average a fifth narrower than tunnelling spectra give on a substrate (which itself narrows them), and the ionisation energies of three dichalcogenides were within 0.15 eV of the usual values on a substrate, so that with the narrow gaps their affinities came out 0.4 to 0.6 eV too large, while wide-gap BN's ionisation energy was 1.5 eV too small. Those tests were all without HSE06."}, "notes": ["Here k is in the reciprocal vectors of the layer's cell.", "The layer's other figures leave out spin–orbit coupling.", "The shortest contact between the crystal's layers is S–S.", "The layer was relaxed with about 14 Å of vacuum between its images, keeping its symmetry, and wasn't tested for distortions or unstable vibrations. Its cell is converged to about 0.3% by its stress, with any steps made between relaxations in fixed cells.", "The space group and the ground state are the bulk crystal's, as are the sizes of the errors in the later notes, though their warnings about the method hold for the layer too.", "The remaining notes are on the crystal's structure and ground state.", "The gap in r²SCAN+rVV10 is typically 20 to 30% too narrow, by our tests."], "caution": "Some of these results are doubtful; see the notes after them.", "values": {"exfoliation_energy_meV_per_Å2": 16.1, "exfoliation_energy_meV_per_atom": 62, "exfoliation_energy_from_a_better_stacking_meV_per_Å2": 17.9, "layer_band_gap_eV": 1.56, "layer_gap_is_direct": null, "layer_least_direct_gap_eV": 1.64, "layer_least_direct_gap_at": "Γ", "layer_band_gap_hse06_eV": 2.06, "layer_band_gap_with_spin_orbit_eV": 1.5, "layer_ionisation_energy_eV": 6.74, "layer_electron_affinity_eV": 5.18, "layer_magnetic_order": "none", "layer_thickness_between_outermost_nuclei_Å": 2.88, "layer_strain_when_freed_percent": 0.0, "layer_spacing_in_the_crystal_Å": 6.01, "shortest_contact_between_layers_Å": 3.75}, "structure": {"free_layer": {"layer_group_in_its_standard_setting": "c2/m11", "cell": {"a": 3.648, "b": 9.653, "gamma": 100.89}, "columns": ["element", "x", "y", "height_Å"], "atoms": [["Hf", 0.333, 0.6659, -0.005], ["Hf", 0.667, 0.3341, 0.005], ["Zr", 0.0, 0.0, 0.0], ["S", 0.5568, 0.1135, -1.442], ["S", 0.8878, 0.7757, -1.441], ["S", 0.2221, 0.4442, -1.432], ["S", 0.7779, 0.5558, 1.432], ["S", 0.1122, 0.2243, 1.441], ["S", 0.4432, 0.8865, 1.442]], "relaxed_in": "r²SCAN+rVV10"}, "bulk_crystal": {"cell": {"a": 15.978, "b": 3.648, "c": 7.338, "beta": 103.73}, "sites": [["Hf", "4i", 0.3328, 0, 0.6663], ["Zr", "2a", 0, 0, 0], ["S", "4i", 0.1654, 0, 0.0913], ["S", "4i", 0.1691, 0, 0.5766], ["S", "4i", 0.4965, 0, 0.7533]], "relaxed_in": "r²SCAN+rVV10", "starting_structure": "a calculated one from the Alexandria database"}}, "ground_state": {"method": "r²SCAN+rVV10", "program": "dft", "energy_above_hull_meV_per_atom": 8, "magnetic_order": "none"}, "notes_on_the_results": {"notes": ["By an estimate from runs of rigid layers, the crystal would gain 1.9 meV/Å² by sliding its layers to another stacking.", "The layer's gap comes out indirect, with its valence top at Γ and its conduction bottom at k = (0, 0.5), but by under 0.1 eV, too little for the method to settle.", "In HSE06, by the DFT code, at the same positions and without spin–orbit coupling, the layer's gap is 2.06 eV, direct or nearly so. The crystal's gap in HSE06 is 1.69 eV.", "In the DFT code's r²SCAN+rVV10, the layer's gap is 1.50 eV with spin–orbit coupling and 1.56 eV without.", "The remaining notes are on the crystal's structure and ground state.", "Another structure of this formula, one from our own calculations in space group P-31m, lies 7 meV per atom below the crystal."]}, "run_times": {"this_property": ["r²SCAN+rVV10 single point, 11 runs (9 atoms): from 11 s (12 k-points) to 24 s (105 k-points) on 4 vCPUs (AMD EPYC), summing to 2.9 min.", "r²SCAN+rVV10 relaxation in a fixed cell, 3 runs (9 atoms, 21 k-points, cell with vacuum): from 8 s to 13 s (both of those: 4 steps) on 16 vCPUs (AMD EPYC), summing to 30 s.", "r²SCAN+rVV10 single point with band energies, 2 runs (9 atoms, bands at 35 k-points): 10 s (21 k-points, cell with vacuum) and 10 s (20 k-points) on 16 vCPUs (AMD EPYC).", "r²SCAN+rVV10 single point with band energies, 2 runs (9 atoms): 16 s (20 k-points, bands at 18 k-points) and 18 s (21 k-points, bands at 12 k-points, cell with vacuum) on 4 vCPUs (AMD EPYC).", "HSE06 single point with band energies (9 atoms, 20 k-points, bands at 5 k-points): 29 s on 32 vCPUs (AMD EPYC).", "HSE06 single point with band energies (9 atoms, 80 k-points, bands at 3 k-points): 30 s on 16 vCPUs (AMD EPYC).", "r²SCAN+rVV10+SOC single point with band energies (9 atoms, 12 k-points, bands at 10 k-points): 13 s on 16 vCPUs (AMD EPYC).", "Together these used 54 vCPU-minutes."]}}